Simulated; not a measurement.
{"formula": "KY2CuBr8", "space_group": "P-1", "property": "Bader charges", "method": {"name": "r²SCAN+rVV10, with Bader's analysis of the density", "program": "our DFT code", "known_error": "In our tests on over 100 crystals, our DFT code's and VASP's mean charges of an element differed by 0.01 e in the median, and by about 0.3 e at most, in perchlorates, where our DFT code's match a calculation with all the electrons."}, "notes": ["Sites are numbered by element in the order of the structure's list, and are given only where an element's atoms differ by 0.05 e or more.", "A Bader charge is not an oxidation state: in a salt it's usually smaller, and in an alloy it also counts how the atoms share the space.", "Our own script averages the atoms' charges, and gives any maximum of the density on a bond between two like atoms of a non-metal or metalloid to those atoms.", "The remaining notes are on the crystal's structure and ground state.", "r²SCAN binds monovalent Cu in halides too weakly against divalent Cu and the metal, by 0.3 to 0.5 eV for each Cu atom in our tests against measurement. So it makes the real CuCl, CuBr and CuI unstable, and halides with less Cu too stable.", "r²SCAN+rVV10 puts Cu's and Ag's filled d levels too high, so such a compound's gap is typically 1 to 2 eV too narrow, and can close."], "values": {"mean_charges_e": {"K": 0.83, "Y": 2.09, "Cu": 0.53, "Br": -0.69}, "charges_of_unlike_sites_e": {"Br1": -0.63, "Br2": -0.73, "Br3": -0.7, "Br4": -0.71}, "mean_basin_volumes_Å3": {"K": 21.0, "Y": 15.0, "Cu": 18.3, "Br": 39.4}}, "structure": {"cell": {"a": 6.742, "b": 7.758, "c": 8.341, "alpha": 83.6, "beta": 89.42, "gamma": 65.46}, "sites": [["K", "1a", 0, 0, 0], ["Y", "2i", 0.0203, 0.4813, 0.2593], ["Cu", "1b", 0, 0, 0.5], ["Br", "2i", 0.1979, 0.7667, 0.7024], ["Br", "2i", 0.261, 0.2775, 1.0059], ["Br", "2i", 0.2638, 0.2617, 0.5407], ["Br", "2i", 0.2749, 0.671, 0.2554]], "relaxed_in": "r²SCAN+rVV10", "starting_structure": "a calculated one from the Alexandria database"}, "ground_state": {"method": "r²SCAN+rVV10", "program": "our DFT code", "energy_above_hull_meV_per_atom": 80, "magnetic_order": "none"}, "notes_on_the_results": {"notes": ["The basins leave out 2% of the cell, where the density is under 0.001 electrons per bohr³."]}, "run_times": {"this_property": ["Our DFT code, r²SCAN+rVV10 single point with Bader charges (12 atoms, 120 k-points): 18 s on 16 vCPUs (Intel Xeon)."]}}